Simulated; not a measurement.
{"formula": "Sr2Ni2Sn2N", "space_group": "C2/m", "property": "Bader charges", "method": {"name": "r²SCAN, with Bader's analysis of the density", "program": "our DFT code", "known_error": "In our tests on over 100 crystals, our DFT code's and VASP's mean charges of an element differed by 0.01 e in the median, and by about 0.3 e at most, in perchlorates, where our DFT code's match a calculation with all the electrons."}, "notes": ["A Bader charge is not an oxidation state: in a salt it's usually smaller, and in an alloy it also counts how the atoms share the space.", "Our own script averages the atoms' charges, and gives any maximum of the density on a bond between two like atoms of a non-metal or metalloid to those atoms.", "Electrons between the atoms, as in an electride, count as an atom's unless the density has a maximum there.", "The values leave out spin–orbit coupling."], "structure": {"cell": {"a": 11.641, "b": 4.153, "c": 7.546, "beta": 123.87}, "sites": [["Sr", "4i", 0.4399, 0, 0.1731], ["Ni", "4i", 0.1666, 0, 0.231], ["Sn", "4i", 0.1852, 0, 0.5928], ["N", "2a", 0, 0, 0]], "relaxed_in": "r²SCAN", "starting_structure": "a calculated one from the Alexandria database"}, "values": {"mean_charges_e": {"Sr": 1.4, "Ni": -0.34, "Sn": -0.36, "N": -1.4}, "mean_basin_volumes_Å3": {"Sr": 19.6, "Ni": 18.0, "Sn": 30.9, "N": 14.6}}, "ground_state": {"method": "r²SCAN", "program": "our DFT code", "energy_above_hull_meV_per_atom": 8, "magnetic_order": "none"}, "run_times": {"this_property": ["Our DFT code, r²SCAN single point with Bader charges (7 atoms, 672 k-points): 16 s on 16 vCPUs (AMD EPYC)."]}}